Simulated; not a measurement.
{"formula": "C8H6Br4", "space_group": "P-1", "property": "Bader charges", "method": {"name": "r²SCAN+rVV10, with Bader's analysis of the density", "program": "our DFT code", "known_error": "In our tests on over 100 crystals, our DFT code's and VASP's mean charges of an element differed by 0.01 e in the median, and by about 0.3 e at most, in perchlorates, where our DFT code's match a calculation with all the electrons."}, "notes": ["Sites are numbered by element in the order of the structure's list, and are given only where an element's atoms differ by 0.05 e or more.", "A Bader charge is not an oxidation state: in a salt it's usually smaller, and in an alloy it also counts how the atoms share the space.", "Our own script averages the atoms' charges, and gives any maximum of the density on a bond between two like atoms of a non-metal or metalloid to those atoms.", "The remaining notes are on the crystal's structure and ground state.", "In a crystal of molecules, the gap in r²SCAN+rVV10 was typically 35 to 45% narrower than by G₀W₀ in our tests."], "values": {"mean_charges_e": {"C": -0.02, "H": 0.1, "Br": -0.11}, "charges_of_unlike_sites_e": {"C1": -0.03, "C2": 0.04, "C3": 0.01, "C4": -0.11, "Br1": -0.17, "Br2": -0.05}, "mean_basin_volumes_Å3": {"C": 9.4, "H": 5.8, "Br": 36.7}}, "structure": {"cell": {"a": 4.272, "b": 7.339, "c": 8.697, "alpha": 72.47, "beta": 83.65, "gamma": 85.02}, "sites": [["C", "2i", 0.0084, 0.2078, 0.1458], ["C", "2i", 0.2606, 0.0995, 0.074], ["C", "2i", 0.3708, 0.1747, 0.9114], ["C", "2i", 0.3951, 0.9229, 0.1609], ["H", "2i", 0.1393, 0.882, 0.7557], ["H", "2i", 0.1325, 0.6951, 0.9444], ["H", "2i", 0.2688, 0.3109, 0.8416], ["Br", "2i", 0.1925, 0.3783, 0.2484], ["Br", "2i", 0.2559, 0.8096, 0.3812]], "relaxed_in": "r²SCAN+rVV10", "starting_structure": "a measured one from the Crystallography Open Database"}, "ground_state": {"method": "r²SCAN+rVV10", "program": "our DFT code", "energy_above_hull_meV_per_atom": 141, "magnetic_order": "none"}, "run_times": {"this_property": ["Our DFT code, r²SCAN+rVV10 single point with Bader charges (18 atoms, 160 k-points): 11 s on 16 vCPUs (AMD EPYC)."]}}